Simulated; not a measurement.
{"formula": "Ca2EuRuO6", "space_group": "Pc", "property": "effective masses", "method": {"name": "r²SCAN without spin–orbit coupling or phonons, as the bare bands' conductivity masses, averaged over each edge's carriers at 300 K", "program": "The DFT code and BoltzTraP2 26.3.1"}, "notes": ["A carrier's mass is the harmonic mean over directions.", "The distance to the next band is the least at one k-point, among the states within 0.1 eV of the edge.", "Spin–orbit coupling on its heavy atoms can change the masses markedly.", "The moments are held in their order, which a real crystal may have lost at 300 K. Another order, even of nearly the same energy, can halve or double a heavy mass.", "Values are capped at 50 mₑ. A heavier mass is only rough, and the interpolation's noise can make it far too light.", "The remaining notes are on the crystal's structure and ground state.", "r²SCAN puts Eu's filled 4f levels too high, which narrows the gap of a compound of divalent Eu or closes it, and its volume can be 5% too small. It also binds trivalent Eu too weakly, by about 0.6 eV for each Eu atom beyond its usual error, in our test against measurement.", "Beside the open 4f shell of trivalent Ce, Eu or Yb, the gap in r²SCAN usually opens at the 4f levels, and was 4 to 8 times too narrow in our tests on five oxides.", "r²SCAN can choose the wrong magnetic order, or give one to a crystal that really has none."], "caution": "Some of these results are doubtful; see the notes after them.", "values": {"electron_mass_mₑ": 23, "electron_masses_by_direction_mₑ": {"at 3° from a": 9.7, "at 3° from the normal to the ab plane": 43, "along b": "over 50"}, "electron_density_of_states_mass_mₑ": 12, "effective_density_of_conduction_states_at_300_K_per_cm3": 9.8e+20, "distance_to_the_next_conduction_band_of_its_spin_eV": 0.0, "hole_mass_mₑ": 7.9, "hole_masses_by_direction_mₑ": {"at 17° from the normal to the ab plane": 5.6, "at 17° from a": 6.1, "along b": 26}, "hole_density_of_states_mass_mₑ": 6.4, "effective_density_of_valence_states_at_300_K_per_cm3": 4.1e+20, "distance_to_the_next_valence_band_of_its_spin_eV": 0.0}, "structure": {"cell": {"a": 5.521, "b": 5.844, "c": 9.726, "beta": 124.91}, "sites": [["Ca", "2a", 0, 0.19, 0], ["Ca", "2a", 0.2637, 0.2452, 0.7455], ["Eu", "2a", 0.5224, 0.3136, 0.4853], ["Ru", "2a", 0.766, 0.248, 0.2461], ["O", "2a", 0.0037, 0.4278, 0.1977], ["O", "2a", 0.1142, 0.193, 0.4748], ["O", "2a", 0.4217, 0.3063, 0.0198], ["O", "2a", 0.5316, 0.0732, 0.3012], ["O", "2a", 0.6634, 0.4765, 0.8195], ["O", "2a", 0.8589, 0.0322, 0.6746]], "relaxed_in": "r²SCAN", "starting_structure": "a guess, made by putting other elements into another crystal's structure, and relaxing or resizing it with learned potentials"}, "ground_state": {"method": "r²SCAN", "program": "dft", "energy_above_hull_meV_per_atom": 2, "magnetic_order": "antiferromagnetic"}, "notes_on_the_results": {"notes": ["Electrons: 9.71 mₑ at 3° from a, 42.6 at 3° from the normal to the ab plane and 450 along b, with a harmonic mean of 23.3. Their density-of-states mass, with all bands and valleys, is 11.5 mₑ. At the edge's own wavevector, the next band of its spin lies 0.05 eV higher. Among the states within 0.1 eV of the edge, that vertical distance falls to zero.", "The gap of these bands, 0.25 eV, is well under HSE06's, 2.48, but HSE06 can overstate the gaps of such compounds, so either may be the nearer.", "The real crystal may be a metal, without these band edges.", "The magnetic cell is twice as large as the crystal's primitive cell. That folds the bands, so the next band can be the same one, brought from another wavevector.", "The remaining notes are on the crystal's structure and ground state.", "Its Eu has a moment of about 6 μB, which marks it as trivalent, or nearly so. The real trivalent ion has no moment in its ground state, since its orbital moment, which is left out here, cancels its spin. r²SCAN also puts its one empty majority-spin 4f level at or just above the Fermi level, which closes any real gap or makes it far too narrow.", "The ground state leaves out spin–orbit coupling, which is strong on Ru, and can change or remove the moments, and with them the order and any gap."], "on_the_method": {"known_error": "We have no test on magnets or on bands as narrow as its electrons' and holes', whose masses depend strongly on the functional, and whose real carriers often hop as small polarons."}}, "run_times": {"this_property": ["r²SCAN single point with band energies, 7 runs (40 atoms, 80 k-points, spin-polarised): from 2.0 min (bands at 38 k-points) to 16 min (bands at 236 k-points) on 16 vCPUs (Intel Xeon), summing to 56 min.", "BoltzTraP2, band interpolation and Boltzmann transport (40 atoms, 16 bands, 284 irreducible k-points): 7 s on 4 vCPUs (AMD EPYC).", "Together these used 15 vCPU-hours."]}}